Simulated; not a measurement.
{"formula": "Cs3NaAg2As2", "space_group": "Pm", "property": "relaxed structure and formation energy", "method": {"name": "r²SCAN+rVV10", "program": "dft"}, "notes": ["A learned potential took the relaxation's first steps, and DFT finished it. No distortion of lower symmetry was looked for, except any that an order of spins or orbitals brings, so the crystal may be unstable against one.", "The hull is built from a list of measured and predicted phases of these elements, in the same method. Most of those were relaxed by a learned potential and then loosely by DFT, which in a few left the potential's cell as it was.", "In our tests the cohesive energies of 22 transition metals missed by 0.4 eV per atom on average, and a compound carries its elements' errors in proportion.", "A label such as Cs1 counts that element's sites, in the structure's order.", "The formation energy is relative to bcc Cs, bcc Na, fcc Ag and grey As.", "Our list of phases has no other structure of this formula, so none was compared.", "The gap in r²SCAN+rVV10 is typically 20 to 30% too narrow, by our tests."], "values": {"formation_energy_eV_per_atom": -0.436, "energy_above_hull_meV_per_atom": 51, "cohesive_energy_eV_per_atom": 2.43, "band_gap_eV": 1.13, "gap_is_direct": false, "least_direct_gap_eV": 1.2, "density_g_per_cm3": 4.86, "volume_Å3_per_atom": 33.59, "magnetic_order": "none", "dimensions_of_bonding": 3, "is_polar": true, "nearest_neighbours_Å": {"Ag–As": 2.52, "Na–As": 3.16, "Cs–As": 3.51, "Cs–Na": 3.66}, "neighbours": {"Cs1": "4 As (1 at 3.57, 1 at 3.72 and 2 at 4.01 Å), 3 Cs (1 at 3.66 and 2 at 3.89 Å) and 2 Ag at 3.82 Å", "Cs2": "4 As (2 at 3.51, 1 at 3.53 and 1 at 3.72 Å), 3 Cs (1 at 3.66 and 2 at 3.83 Å) and 2 Na at 3.74 Å", "Cs3": "2 Na at 3.66 and 4.02 Å, 4 As (2 at 3.72, 1 at 3.87 and 1 at 3.89 Å), 4 Ag (2 at 3.79 and 2 at 3.94 Å) and 4 Cs (2 at 3.83 and 2 at 3.89 Å)", "Na": "3 As (1 at 3.16 and 2 at 3.40 Å), 2 Ag at 3.30 Å and 6 Cs at 3.66 to 4.13 Å", "Ag": "2 As at 2.52 and 2.55 Å (173° apart), 2 Ag at 2.94 and 3.07 Å, 1 Na at 3.30 Å and 6 Cs at 3.79 to 4.04 Å", "As1": "2 Ag at 2.55 Å (70° apart), 2 Na at 3.40 Å and 6 Cs (1 at 3.53, 1 at 3.57 and 4 at 3.72 Å)", "As2": "2 Ag at 2.52 Å (75° apart), 1 Na at 3.16 Å and 6 Cs at 3.51 to 4.01 Å"}, "lowest_mixture_of_other_formulas": [{"formula": "Cs2AgAs", "space_group": "Cmcm", "share_of_atoms": 0.5, "formation_energy_eV_per_atom": -0.496, "structure_is_by_analogy": true}, {"formula": "Cs3Ag3As2", "space_group": "R-3m", "share_of_atoms": 0.333, "formation_energy_eV_per_atom": -0.444, "structure_is_by_analogy": true}, {"formula": "Na3As", "space_group": "P6_3/mmc", "share_of_atoms": 0.167, "formation_energy_eV_per_atom": -0.544, "structure_is_from": "the Materials Project"}], "energy_above_that_mixture_meV_per_atom": 51}, "structure": {"cell": {"a": 6.797, "b": 6.007, "c": 6.752, "beta": 102.89}, "sites": [["Cs", "1a", 0, 0, 0], ["Cs", "1a", 0.3332, 0, 0.642], ["Cs", "1b", 0.628, 0.5, 0.9103], ["Na", "1b", 0.352, 0.5, 0.3173], ["Ag", "2c", 0.7926, 0.2443, 0.434], ["As", "1a", 0.5326, 0, 0.2014], ["As", "1b", 0.0629, 0.5, 0.6246]], "relaxed_in": "r²SCAN+rVV10", "before_relaxation": {"source": "a calculated one from the Open Quantum Materials Database", "space_group": "Pm", "cell": {"a": 6.766, "b": 6.211, "c": 6.924, "beta": 103.08}, "sites": [["Cs", "1a", 0, 0, 0], ["Cs", "1a", 0.3284, 0, 0.6358], ["Cs", "1b", 0.6236, 0.5, 0.9197], ["Na", "1b", 0.3483, 0.5, 0.3318], ["Ag", "2c", 0.7925, 0.2452, 0.4331], ["As", "1a", 0.5348, 0, 0.2029], ["As", "1b", 0.0606, 0.5, 0.6271]]}}, "notes_on_the_results": {"notes": ["Through its 3 As, Na shares corners with 2 Na (Na–As–Na 124°). That count leaves out Cs and Ag.", "No moments survive from a start with parallel spins.", "The band gap is indirect, from a point near k = (0, 0.13, 0) to Γ. At their nearest, the two edges' k-points lie 0.14 Å⁻¹ apart. The least direct gap lies at Γ. Here k is in the reciprocal axes of the conventional cell."], "on_the_method": {"known_error": "On compounds with a large volume per atom in our tests, it missed measured formation enthalpies by 0.06 eV per atom and volumes by 1.7% on average. Its competing phases and elements may have used any of our builds. Put on one zero, their energies agreed within 0.13 meV per atom in nine of ten, but about one magnetic run in fifty ended in another state."}}, "run_times": {"relaxation_and_ground_state": ["The learned potential PET-MAD, first guess at the structure, which DFT may not use (8 atoms): 10 s on 4 vCPUs (AMD EPYC).", "r²SCAN+rVV10 single point, 2 runs (8 atoms): 36 s (36 k-points, spin-polarised) and 46 s (150 k-points) on 4 vCPUs (Intel Xeon).", "r²SCAN+rVV10 relaxation (8 atoms, 36 k-points, 7 steps): 16 s on 4 vCPUs (AMD EPYC).", "r²SCAN+rVV10 single point with band energies (8 atoms, 36 k-points, bands at 99 k-points): 10 s on 16 vCPUs (Intel Xeon).", "r²SCAN+rVV10 single point with band energies (8 atoms, 36 k-points, bands at 14 k-points): 8 s on 4 vCPUs (AMD EPYC).", "Together these used 10 vCPU-minutes."]}}